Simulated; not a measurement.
{"formula": "La3Ni2In3", "space_group": "C2/m", "property": "surface energy and work function", "of": {"face": "(2 0 -1)", "terminations": ["In, with La at 0.21 Å beneath it as cut", "La, with In at 1.02 Å beneath it as cut"]}, "method": {"name": "r²SCAN on a slab", "program": "dft", "known_error": "In our r²SCAN tests, work functions were 0.2 eV too low on average and up to 0.7 (37 faces of 16 crystals), and five elements' mean surface energies within 21% of measurement; compounds' are untested."}, "notes": ["The slab has no spin, so any moment that Ni would take up at the face is left out.", "The surface stress is rough: in our test on one face of a metal, it went from 0.8 to 1.9 N/m with the mesh and the thickness.", "The cut breaks 19.0 La–In (3.32 to 3.49 Å), 9.5 La–La (3.75 to 3.96 Å), 7.1 La–Ni (2.86 to 3.71 Å) and 4.8 In–In (3.59 Å) bonds per nm², for the two new faces together.", "The slab's two sides differ, so its energy and stress are their means, and any pair of numbers is in the order of the terminations.", "The slab is bare and stoichiometric. A learned potential (PET-OMat) chose its cut and starting positions, from which r²SCAN relaxed it, with its middle held. A reconstruction may have been missed, and no other thickness was tried."], "structure": {"cell": {"a": 17.161, "b": 4.58, "c": 5.173, "beta": 100.49}, "sites": [["La", "2a", 0, 0, 0], ["La", "4i", 0.1645, 0, 0.5878], ["Ni", "4i", 0.2195, 0, 0.0979], ["In", "2d", 0, 0.5, 0.5], ["In", "4i", 0.3579, 0, 0.9293]], "relaxed_in": "r²SCAN", "starting_structure": "a calculated one from the Open Quantum Materials Database", "slab": {"atoms": 24, "thickness_A": 14.3, "surface_cell": {"a": 4.58, "b": 9.46, "gamma": 76.0}}}, "values": {"mean_surface_energy_J_per_m2": 0.96, "work_function_eV": [3.15, 2.57], "mean_tensile_surface_stress_averaged_over_directions_N_per_m": 0.9, "outer_atoms_move_out_from_slab_middle_A": [{"In": -0.09}, {"La": -0.19}]}, "ground_state": {"method": "r²SCAN", "program": "dft", "energy_above_hull_meV_per_atom": 23, "magnetic_order": "none"}, "notes_on_the_results": {"notes": ["Another cut of this face gives 0.94 J/m²."]}, "run_times": {"this_property": ["The learned potential PET-OMat, first guess at the structure, which DFT may not use (8 atoms): 8 s on 4 vCPUs (AMD EPYC).", "The learned potential PET-OMat, screening and relaxations of candidate slabs, 3 runs (at most 112 atoms): from 30 s (1 face) to 3.1 min (15 faces) on 16 vCPUs, summing to 4.5 min.", "r²SCAN relaxation in a fixed cell, 5 runs (cell with vacuum): from 37 s (16 atoms, 56 k-points, 6 steps) to 4.9 min (48 atoms, 20 k-points, 7 steps) on 16 vCPUs, summing to 15 min.", "r²SCAN single point, 10 runs: from 48 s (8 atoms, 1,008 k-points) to 3.4 min (48 atoms, 36 k-points, cell with vacuum) on 16 vCPUs, summing to 15 min.", "Together these used 9.1 vCPU-hours.", "These runs were for 5 cuts of its faces together."]}}